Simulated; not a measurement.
{"formula": "Sr2InPuO6", "space_group": "P2_1/c", "property": "orbital make-up of the electronic states", "method": {"name": "r²SCAN+U (U = 1 eV on Pu), with Löwdin's projections of the states", "program": "dft", "known_error": "We haven't tested it with a U on an f shell, and without a U another choice of orbitals often changes a share by 10 to 60% of itself, and typically moves a centre by 0.1 eV, or by 0.3 for an early metal's d and 0.7 for a metal's p."}, "notes": ["The DFT code projects the states on free atoms' orbitals, made orthogonal by Löwdin's method, and our own script averages over energy, so counts and shares are approximate.", "A shell's centre is the mean energy of the middle 80% of its filled states, over all its element's atoms, and its marks are the means around their 10% and 90% points. Its count includes its share of the bonds, so a formally empty shell has one too.", "What a shell has below the lowest energy that is counted, as in the 2s bands of N, O and F, is left out, so its count can be short.", "Energies are from the valence-band top, and states are counted down to −12 eV, or −17 for In 5s. A shell may have gaps between its marks, so its centre is a mean and needn't be a level. Weight in a distant band can pull a mark far out, and the centre too.", "The U lowers the filled states of the shell that it acts on and raises the empty ones, so these figures depend on its size.", "In reality the 5f states of Pu are much changed by spin–orbit coupling and by correlation, which are left out, so their figures are only a rough guide.", "The shares of the highest filled and the lowest empty state are means over any states that are degenerate with them. Those within 0.3 eV can differ, since a flatter band nearby can outweigh that state.", "The rest of the states lies in shells that aren't named, such as most elements' outer s, or in no orbital, as between the atoms. Most metals' empty p shells aren't projected on, so their neighbours' counts and shares take in part of that weight.", "The empty d shell of Sr is projected on for the shares, and not for the counts.", "The d shells of Sr and Pu are wide enough to take in part of the neighbours' states, so their weight in the filled states can be too high.", "These states are calculated without spin–orbit coupling, which would split In 5p.", "The remaining notes are on the crystal's structure and ground state.", "r²SCAN+U can choose the wrong magnetic order, or give one to a crystal that really has none."], "caution": "The crystal's structure or ground state is in some doubt; see the notes after the results.", "values": {"filled_shells": {"In 5s": {"electrons_per_atom": 0.6, "centre_eV": -5.27, "lower_mark_eV": -10.9, "upper_mark_eV": -3.8}, "In 5p": {"electrons_per_atom": 0.7, "centre_eV": -3.4, "lower_mark_eV": -4.0, "upper_mark_eV": -1.8}, "Pu 6d": {"electrons_per_atom": 1.6, "centre_eV": -3.1, "lower_mark_eV": -4.0, "upper_mark_eV": -2.2}, "Pu 5f": {"electrons_per_atom": 4.6, "centre_eV": -1.61, "lower_mark_eV": -3.0, "upper_mark_eV": -0.2}, "O 2p": {"electrons_per_atom": 4.9, "centre_eV": -2.14, "lower_mark_eV": -3.9, "upper_mark_eV": -0.8}}, "shares_within_0.3_eV_of_the_valence_band_top_percent": {"O 2p": 48, "Pu 5f": 47, "Sr 4d": 2, "the rest": 3}, "shares_within_0.3_eV_of_the_conduction_band_bottom_percent": {"Pu 5f": 90, "O 2p": 5, "In 5s": 1, "Sr 4d": 1, "the rest": 2}, "shares_of_the_highest_filled_state_percent": {"O 2p": 56, "Pu 5f": 40, "Sr 4d": 1, "the rest": 2}, "shares_of_the_lowest_empty_state_percent": {"Pu 5f": 90, "O 2p": 4, "In 5s": 2, "Sr 4d": 1, "the rest": 4}, "other_spins_edge_below_the_valence_band_top_eV": 0.59, "other_spins_edge_above_the_conduction_band_bottom_eV": 0.49, "top_and_bottom_have_opposite_spins": false}, "structure": {"cell": {"a": 5.862, "b": 5.962, "c": 10.172, "beta": 125.01}, "sites": [["Sr", "4e", 0.2388, 0.0423, 0.7489], ["In", "2a", 0, 0, 0], ["Pu", "2d", 0.5, 0, 0.5], ["O", "4e", 0.1631, 0.2049, 0.4545], ["O", "4e", 0.248, 0.7106, 0.452], ["O", "4e", 0.3406, 0.0294, 0.2519]], "relaxed_in": "r²SCAN+U (U = 1 eV on Pu)", "starting_structure": "a calculated one from the Alexandria database"}, "ground_state": {"method": "r²SCAN+U", "program": "dft", "energy_above_hull_meV_per_atom": 2, "magnetic_order": "ferromagnetic"}, "notes_on_the_results": {"notes": ["The remaining notes are on the crystal's structure and ground state.", "The ground state's moments on plutonium are the spins alone, without the orbital moments that spin–orbit coupling brings. The real moments on plutonium, and their order, may be quite different, or they may vanish.", "The electrons with a U may settle in several states, and this is the lowest that a search found in this cell."]}, "run_times": {"this_property": ["r²SCAN+U single point with density of states, 2 runs (20 atoms, 75 k-points, 700-point k-mesh for the density of states, spin-polarised): 3.1 to 3.9 min each on 16 vCPUs (Intel Xeon).", "Of these, the runs added for the analysis of the shells (methods run: r²SCAN+U) used 50 vCPU-minutes.", "Of these, the runs added for the analysis of the band edges (methods run: r²SCAN+U) used 63 vCPU-minutes.", "A calculation may also rest on runs that weren't added for it."]}}